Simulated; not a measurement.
{"formula": "Zn2P2S7", "space_group": "C2", "property": "large polarons", "method": {"name": "r²SCAN, by Fröhlich's model and Feynman's solution of it, from the band masses, the Born charges and the vibrations at Γ", "program": "dft", "known_error": "In our tests on six simple semiconductors and halides, the electrons' coupling lay within 20% of the value that follows from measurements in five (listed by Devreese, arXiv:cond-mat/0004497) and was half of it in CuCl (whose measured phonon we took from memory), and holes, edges of d or f bands and compounds of Pb, Bi or Po weren't tested."}, "notes": ["Masses are in electron masses, at the polar phonons' energy from each band edge, and α is the Fröhlich coupling. The model leaves out short-range forces, which can trap a carrier whatever its α.", "Here k is in the reciprocal vectors of the cell that is given.", "The remaining notes are on the crystal's structure and ground state.", "The gap in r²SCAN is typically 20 to 30% too narrow, by our tests."], "values": {"electron_frohlich_coupling": 1.39, "electron_polaron_binding_meV": 48, "electron_polaron_mass_m_e": 1.2, "hole_frohlich_coupling": 1.97, "hole_polaron_binding_meV": 69, "hole_polaron_mass_m_e": 2.6, "mean_longitudinal_polar_phonon_meV": 34}, "structure": {"cell": {"a": 10.647, "b": 5.617, "c": 8.294, "beta": 105.78}, "sites": [["Zn", "4c", 0.2048, 0, 0.6484], ["P", "4c", 0.0771, 0.9723, 0.2096], ["S", "2a", 0, 0.204, 0], ["S", "4c", 0.0525, 0.7617, 0.7252], ["S", "4c", 0.1356, 0.2301, 0.3968], ["S", "4c", 0.2201, 0.789, 0.1506]], "relaxed_in": "r²SCAN", "starting_structure": "a calculated one from the Open Quantum Materials Database"}, "ground_state": {"method": "r²SCAN", "program": "dft", "energy_above_hull_meV_per_atom": 9, "magnetic_order": "none"}, "notes_on_the_results": {"notes": ["ε∞ is 5.31 and ε₀ is 8.27, and 1/ε∞ − 1/ε₀, as a mean over directions, is 0.0667. The longitudinal polar modes that screen most lie between 13 and 76 meV. One mean stands for them only roughly.", "Electrons, at the zone-boundary point k = (1, 0, −0.5): the conductivity mass is 0.95, and α uses ⟨√m⟩² = 0.99. Summed over the polar modes, α is 1.39, and with a mean phonon of 34 meV the length √(ħ/2mω) is 10.6 Å. The polaron is bound by 48.4 meV, and its mass is 1.2. Another valley at the zone-boundary point k = (1, 0, 0), 0.11 eV further from the gap, is left out.", "Holes, at the zone-boundary point k = (0.5, 0.5, −0.5): the conductivity mass is 1.6, and α uses ⟨√m⟩² = 2.0. Summed over the polar modes, α is 1.97, and with a mean phonon of 34 meV the length √(ħ/2mω) is 7.5 Å. The polaron is bound by 69.1 meV, and its mass is 2.6. With the band's anisotropy, the coupling is taken to add to the polaron's mass as α = 2.44 would in a round band. By direction and band, the masses run from about 0.99 to 11 or more, so one mass stands for them only roughly."]}, "run_times": {"this_property": ["r²SCAN DFPT Γ-point phonons, permittivity and Born charges with their ground state (11 atoms, 72 k-points, further k-points of its own for the field's response): 40 s on 16 vCPUs (AMD EPYC).", "r²SCAN single point with band energies, 2 runs (11 atoms, 48 k-points): 9 s (bands at 105 k-points) and 14 s (bands at 189 k-points) on 16 vCPUs (AMD EPYC).", "r²SCAN single point with band energies, 3 runs (11 atoms, 48 k-points, bands at 5 k-points): 8 to 10 s each on 4 vCPUs (AMD EPYC), summing to 27 s.", "Together these used 19 vCPU-minutes."]}}